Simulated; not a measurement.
{"formula": "Ag4Cu2F9", "space_group": "C2/c", "property": "magnetic ground state among collinear orders", "method": {"name": "r²SCAN", "program": "dft", "known_error": "On oxides and halides that come out as metals without a U in our tests, it told rightly whether a magnet has a net moment or is an antiferromagnet in 25 of 44, and gave moments to 32 of 38 that have no magnetic order. Its competing phases and elements may have used any of our builds. Put on one zero, their energies agreed within 0.13 meV per atom in nine of ten, but about one magnetic run in fifty ended in another state."}, "notes": ["The moments are spins alone, and a site's is that within a sphere whose radius is about 0.4 of its atom's shortest bond.", "A label such as Ag1 counts that element's sites, in the structure's order.", "Without a U, r²SCAN can turn an insulating oxide or halide with moments into a metal.", "r²SCAN can give a metal moments that are too large, or that the real one lacks, and can choose the wrong order."], "caution": "Some of these results are doubtful; see the notes after them.", "values": {"magnetic_order": "ferromagnetic", "kind_of_order_is_decided_in_this_method": true, "net_moment_μB_per_formula_unit": 3.0, "magnetisation_T": 0.17, "site_moments_μB": {"Ag1": 0.06, "Ag2": 0.13, "Cu": 0.88, "F1": 0.11, "F2": 0.09, "F3": 0.09, "F4": 0.09, "F5": 0.08}, "spin_polarisation_at_fermi_level_percent": -100, "whole_band_gap_of_the_insulating_spin_eV": 1.97, "list_of_orders": [{"order": "parallel spins", "energy_meV_per_magnetic_atom": 0}, {"order": "spins opposed in all of the Cu–Cu pairs at 2.87 Å, none at 4.44 Å and none at 5.81 Å", "energy_meV_per_magnetic_atom": 7.9}, {"order": "spins opposed in none of the Cu–Cu pairs at 2.87 Å, none at 4.44 Å and half at 5.81 Å", "energy_meV_per_magnetic_atom": 9.1}, {"order": "spins opposed in none of the Cu–Cu pairs at 2.87 Å, all at 4.44 Å and half at 5.81 Å", "energy_meV_per_magnetic_atom": 14.2}]}, "structure": {"cell": {"a": 10.157, "b": 5.659, "c": 14.605, "beta": 92.09}, "sites": [["Ag", "8f", 0.1653, 0.022, 0.1891], ["Ag", "8f", 0.1748, 0.0085, 0.9826], ["Cu", "8f", 0.0055, 0.4737, 0.8484], ["F", "4e", 0, 0.2802, 0.25], ["F", "8f", 0.0083, 0.1872, 0.5832], ["F", "8f", 0.1269, 0.3254, 0.767], ["F", "8f", 0.1341, 0.3722, 0.096], ["F", "8f", 0.1604, 0.3789, 0.4154]], "relaxed_in": "r²SCAN", "starting_structure": "a calculated one from the Alexandria database"}, "ground_state": {"method": "r²SCAN", "program": "dft", "energy_above_hull_meV_per_atom": 57}, "notes_on_the_results": {"notes": ["By their coarse meshes of k-points, the list's energies can be several meV off.", "The polarisation is averaged over about 0.1 eV, and is negative since it favours the minority spin.", "This is the lowest state found from 18 collinear starts. The list's distances and energies, per Cu, are from rougher runs with fewer k-points, on the structure relaxed from parallel spins. With the full k-points, and relaxed only where that promised a gain, the best other state lies 7.9 meV per Cu higher. The list leaves out further states, from +15.9 up.", "The ground state's Fermi level lies about 0.2 eV below a gap of about 0.6 eV, with 2 holes between them for every 30 atoms. It is a half-metal, with its gap in the majority spin."]}}